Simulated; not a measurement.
{"formula": "C13H14MnNO3", "space_group": "C2", "property": "effective masses", "method": {"name": "r²SCAN+rVV10 without spin–orbit coupling or phonons, as the bare bands' conductivity masses, averaged over each edge's carriers at 300 K", "program": "The DFT code and BoltzTraP2 26.3.1"}, "notes": ["A carrier's mass is the harmonic mean over directions.", "The distance to the next band is the least at one k-point, among the states within 0.1 eV of the edge.", "A density-of-states mass gives the effective density of states at 300 K, and can lie under the conductivity mass where a band isn't parabolic.", "Values are capped at 50 mₑ. A heavier mass is only rough, and the interpolation's noise can make it far too light.", "Coordinates of k are in the reciprocal axes of the conventional cell.", "The remaining notes are on the crystal's structure and ground state.", "In a crystal of molecules, the gap in r²SCAN+rVV10 was typically 35 to 45% narrower than by G₀W₀ in our tests."], "caution": "Some of these results are doubtful; see the notes after them.", "structure": {"cell": {"a": 13.1, "b": 7.367, "c": 12.888, "beta": 111.41}, "sites": [["N", "4c", 0.1044, 0.0019, 0.3379], ["H", "4c", 0.0271, 0.5534, 0.1459], ["H", "4c", 0.0203, 0.3245, 0.3768], ["H", "4c", 0.0682, 0.7916, 0.5935], ["H", "4c", 0.0742, 0.2335, 0.239], ["H", "4c", 0.0957, 0.0349, 0.1755], ["H", "4c", 0.0942, 0.1301, 0.9095], ["H", "4c", 0.1131, 0.0573, 0.6819], ["H", "4c", 0.1105, 0.3296, 0.5187], ["H", "4c", 0.1624, 0.3602, 0.4108], ["H", "4c", 0.1694, 0.781, 0.2818], ["H", "4c", 0.1709, 0.7635, 0.4193], ["H", "4c", 0.1711, 0.4207, 0.8753], ["H", "4c", 0.2206, 0.1291, 0.8104], ["H", "4c", 0.2277, 0.5681, 0.7118], ["Mn", "4c", 0.1344, 0.7995, 0.8349], ["C", "4c", 0.0167, 0.7045, 0.2919], ["C", "4c", 0.0181, 0.5846, 0.801], ["C", "4c", 0.0555, 0.0885, 0.2298], ["C", "4c", 0.0671, 0.0681, 0.8274], ["C", "4c", 0.0671, 0.709, 0.6624], ["C", "4c", 0.1017, 0.2873, 0.435], ["C", "4c", 0.1222, 0.8068, 0.3349], ["C", "4c", 0.1215, 0.0855, 0.4371], ["C", "4c", 0.1231, 0.5148, 0.8127], ["C", "4c", 0.1297, 0.8132, 0.9686], ["C", "4c", 0.1412, 0.0649, 0.772], ["C", "4c", 0.1527, 0.5921, 0.7263], ["C", "4c", 0.2235, 0.3315, 0.1064], ["O", "4c", 0.1274, 0.8157, 0.0579], ["O", "4c", 0.1292, 0.3524, 0.0663], ["O", "4c", 0.1549, 0.0006, 0.5257]], "relaxed_in": "r²SCAN+rVV10", "starting_structure": "a measured one from the Crystallography Open Database"}, "values": {"electron_mass_mₑ": 6.9, "electron_masses_by_direction_mₑ": {"along b": 4.5, "at 4° from the normal to the ab plane": 5.2, "at 4° from a": "over 50"}, "electron_density_of_states_mass_mₑ": 5.9, "effective_density_of_conduction_states_at_300_K_per_cm3": 3.6e+20, "conduction_bottom_at": "Γ", "distance_to_the_next_conduction_band_eV": 0.03, "hole_mass_mₑ": 22, "hole_masses_by_direction_mₑ": {"along b": 7.7, "at 10° from the normal to the bc plane": "over 50", "at 10° from c": "over 50"}, "hole_density_of_states_mass_mₑ": 13, "effective_density_of_valence_states_at_300_K_per_cm3": 1.2e+21, "valence_top_at": "zone-boundary point k = (0, 0, 0.5)", "distance_to_the_next_valence_band_eV": 0.0}, "ground_state": {"method": "r²SCAN+rVV10", "program": "dft", "energy_above_hull_meV_per_atom": 229, "magnetic_order": "none"}, "notes_on_the_results": {"notes": ["Electrons, whose edge lies at Γ: 4.45 mₑ along b, 5.19 at 4° from the normal to the ab plane and 63 at 4° from a, with a harmonic mean of 6.92. Their density-of-states mass, with all bands and valleys, is 5.92 mₑ. At the edge's own wavevector, the next band lies 0.19 eV higher. Among the states within 0.1 eV of the edge, that vertical distance falls to about 0.03 eV.", "The valence band comes within 0.02 eV of its top at Γ too.", "Holes, whose edge lies at the zone-boundary point k = (0, 0, 0.5): 7.69 mₑ along b, 180 at 10° from the normal to the bc plane and 420 at 10° from c, with a harmonic mean of 21.7. Their band comes within 0.02 eV of that edge at Γ, where the gap counts as direct. Their density-of-states mass, with all bands and valleys, is 13.2 mₑ. At the edge's own wavevector, the next band lies 0.06 eV lower. Among the states within 0.1 eV of the edge, that vertical distance falls to zero.", "HSE06 puts the conduction bottom at zone-boundary point k = (1, 0, −0.5), so the electrons' masses may differ from these.", "HSE06 puts the valence top at Γ, so the holes' masses may differ from these."], "on_the_method": {"known_error": "We have no test on crystals of molecules or on bands as narrow as its electrons' and holes', whose masses depend strongly on the functional, and whose real carriers often hop as small polarons."}}, "run_times": {"this_property": ["r²SCAN+rVV10 single point with band energies, 5 runs (64 atoms, 18 k-points): from 22 s (bands at 34 k-points) to 3.6 min (bands at 320 k-points) on 16 vCPUs, summing to 7.8 min.", "BoltzTraP2, band interpolation and Boltzmann transport (64 atoms, 10 bands, 261 irreducible k-points): 3 s on 4 vCPUs (AMD EPYC).", "Together these used 2.1 vCPU-hours."]}}